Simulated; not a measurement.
{"formula": "SrMgO2", "space_group": "Pnma", "property": "large polarons", "method": {"name": "r²SCAN, by Fröhlich's model and Feynman's solution of it, from the band masses, the Born charges and the vibrations at Γ", "program": "dft", "known_error": "In our tests on six simple semiconductors and halides, the electrons' coupling lay within 20% of the value that follows from measurements in five (listed by Devreese, arXiv:cond-mat/0004497) and was half of it in CuCl (whose measured phonon we took from memory), and holes, edges of d or f bands and compounds of Pb, Bi or Po weren't tested."}, "notes": ["Masses are in electron masses, at the polar phonons' energy from each band edge, and α is the Fröhlich coupling. The model leaves out short-range forces, which can trap a carrier whatever its α.", "The remaining notes are on the crystal's structure and ground state.", "The gap in r²SCAN is typically 20 to 30% too narrow, by our tests."], "caution": "The crystal's structure or ground state is in some doubt; see the notes after the results.", "values": {"electron_frohlich_coupling": 2.05, "electron_polaron_binding_meV": 126, "electron_polaron_mass_m_e": 0.58, "hole_frohlich_coupling": 6.38, "hole_polaron_binding_meV": null, "hole_polaron_mass_m_e": null, "mean_longitudinal_polar_phonon_meV": 60}, "structure": {"cell": {"a": 5.828, "b": 3.35, "c": 11.313}, "sites": [["Sr", "4c", 0.1723, 0.25, 0.1309], ["Mg", "4c", 0.3152, 0.25, 0.8685], ["O", "4c", 0.0712, 0.25, 0.7435], ["O", "4c", 0.25, 0.25, 0.4585]], "relaxed_in": "r²SCAN", "starting_structure": "a calculated one from the Open Quantum Materials Database"}, "ground_state": {"method": "r²SCAN", "program": "dft", "energy_above_hull_meV_per_atom": 104, "magnetic_order": "none"}, "notes_on_the_results": {"notes": ["ε∞ is 3.32 and ε₀ is 11.6, and 1/ε∞ − 1/ε₀, as a mean over directions, is 0.215. The longitudinal polar modes that screen most lie between 32 and 84 meV.", "Electrons, at Γ: the conductivity mass is 0.39, and α uses ⟨√m⟩² = 0.39. Summed over the polar modes, α is 2.05, and with a mean phonon of 60 meV the length √(ħ/2mω) is 12.8 Å. The polaron is bound by 126 meV, and its mass is 0.58.", "Holes, at Γ: the conductivity mass is 2.6, and α uses ⟨√m⟩² = 3.9. Summed over the polar modes, α is 6.38, and with a mean phonon of 61 meV the length √(ħ/2mω) is 4.0 Å. The polaron is bound by 438 meV, and its mass is 89. With the band's anisotropy, the coupling adds to the polaron's mass, to first order, as α = 11.55 would in a round band. By direction and band, the masses run from about 0.48 to 20 or more, so one mass stands for them only roughly. The polaron's binding and mass count as no value, since so strongly coupled a carrier may well trap itself and hop, which a large polaron's model doesn't describe. Many carriers would lie further from the edge than the band was followed, so the conductivity mass and the polaron's mass are rough.", "Each band within 0.12 eV of an edge is calculated out to 0.4 Å⁻¹ from it, and interpolated smoothly between the calculated directions. The conductivity mass is from the carriers' mean squared speed in those bands, by Boltzmann's weights. Their kT is set to two fifths of the phonons' energy, so that a parabolic band's current would be carried at that energy.", "For the coupling and the range of masses, a band is taken as a parabola in each direction, which understates α and the polaron's mass where it flattens further out. Where it doesn't reach the phonons' energy, the parabola is fitted where it comes nearest to that, and is rough. In the coupling, a split-off band counts by its Boltzmann factor at 300 K, or is left out if it's over 0.04 eV away and flat in some direction. A polaron's mass is the conductivity mass times the factor that Feynman's whole solution gives for the ellipsoid that best fits its band.", "The remaining notes are on the crystal's structure and ground state.", "Started from a learned potential's guess instead, DFT relaxes the crystal into another form, with space group Pnma and 13.22 Å³ per atom, which is 17 meV per atom lower, and which the energy above the hull doesn't count."]}, "run_times": {"this_property": ["r²SCAN DFPT Γ-point phonons, permittivity and Born charges with their ground state (16 atoms, 48 k-points, further k-points of its own for the field's response): 29 s on 16 vCPUs (AMD EPYC).", "r²SCAN single point with band energies (16 atoms, 48 k-points, bands at 56 k-points): 25 s on 4 vCPUs (AMD EPYC).", "Together these used 9.4 vCPU-minutes."]}}